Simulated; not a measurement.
{"formula": "La4As2O4S5", "space_group": "P1", "property": "dielectric response", "method": {"name": "r²SCAN perturbation theory, at 0 K", "program": "dft", "known_error": "In our tests against measurements, in r²SCAN, electronic permittivities of main-group and closed-shell compounds were typically 4% too high (65 crystals), and static ones under 20 were 4% off (85, mostly measured at room temperature)."}, "notes": ["The indices and the reflectance, at normal incidence, hold well below the gap and above the vibrations, and the polarisability is by Clausius and Mossotti's relation. A single permittivity is a mean over directions, and the single index and the reflectance follow from the mean electronic permittivity. The principal indices are listed lowest first, and the birefringence is their spread.", "Tensors have x along a and y in the plane of a and b, and a Born tensor is that of the atom at its site's listed position, with a row for each direction of the field. An element's sites are numbered in the structure's order.", "The listed frequencies are harmonic, at Γ and transverse, with each degenerate set given once. Stability away from Γ wasn't calculated.", "The static permittivity is for a cell that keeps its shape, so it leaves out any part from a piezoelectric strain.", "The remaining notes are on the crystal's structure and ground state.", "The gap in r²SCAN is typically 20 to 30% too narrow, by our tests."], "caution": "Some of these results are doubtful; see the notes after them.", "values": {"static_permittivity": 17.7, "electronic_permittivity": 5.76, "ionic_permittivity": 12.0, "refractive_index": 2.4, "principal_refractive_indices": [2.32, 2.393, 2.483], "birefringence": 0.163, "reflectance_below_the_gap": 0.169, "electronic_polarisability_Å3_per_formula_unit": 46.3, "static_permittivity_tensor": [[18.9, -0.9, 0.8], [-0.9, 16.7, 0.4], [0.8, 0.4, 17.7]], "electronic_permittivity_tensor": [[5.71, -0.29, -0.14], [-0.29, 5.64, 0.17], [-0.14, 0.17, 5.93]], "born_charges_e": [{"site": "La1", "mean": 4.34, "tensor": [[4.42, 0.27, -0.07], [0.02, 4.0, -0.04], [0.09, 0.25, 4.59]]}, {"site": "La2", "mean": 4.74, "tensor": [[4.56, -0.48, -0.28], [-0.31, 5.1, 0.18], [-0.07, -0.12, 4.55]]}, {"site": "La3", "mean": 4.25, "tensor": [[4.33, 0.04, 0.23], [-0.01, 3.84, 0], [0.01, -0.07, 4.58]]}, {"site": "La4", "mean": 4.61, "tensor": [[4.54, -0.09, -0.05], [-0.09, 5.07, 0.35], [-0.03, 0.02, 4.22]]}, {"site": "As1", "mean": 2.16, "tensor": [[1.47, -0.18, -0.57], [0.02, 2.12, 0.38], [-0.6, 0.5, 2.89]]}, {"site": "As2", "mean": 1.81, "tensor": [[1.38, -0.32, -0.05], [-0.63, 1.29, -0.08], [-0.02, 0.15, 2.76]]}, {"site": "O1", "mean": -3.22, "tensor": [[-3.13, 0.1, 0.16], [0.11, -3.25, -0.19], [0.1, 0.1, -3.28]]}, {"site": "O2", "mean": -3.02, "tensor": [[-3.12, 0.06, -0.1], [0.07, -2.88, 0.04], [-0.14, -0.08, -3.06]]}, {"site": "O3", "mean": -3.08, "tensor": [[-3.06, 0.06, 0.02], [0.06, -3.02, 0.03], [-0.1, -0.07, -3.18]]}, {"site": "O4", "mean": -3.19, "tensor": [[-3.01, 0.11, 0.22], [0.15, -3.29, -0.27], [0.15, 0.03, -3.25]]}, {"site": "S1", "mean": -1.31, "tensor": [[-0.8, 0.09, -0.28], [-0.4, -1.9, 0.13], [-0.07, -0.04, -1.24]]}, {"site": "S2", "mean": -1.95, "tensor": [[-1.93, -0.1, -0.56], [0.12, -1.51, 0.4], [-0.78, -0.31, -2.4]]}, {"site": "S3", "mean": -2.22, "tensor": [[-1.87, 0.59, 0.77], [0.68, -2.43, -1.01], [0.9, -1.09, -2.35]]}, {"site": "S4", "mean": -2.04, "tensor": [[-2.39, -0.14, 0.61], [0.18, -1.43, -0.63], [0.71, 0.11, -2.31]]}, {"site": "S5", "mean": -1.88, "tensor": [[-1.4, -0.01, -0.04], [0.03, -1.71, 0.71], [-0.16, 0.64, -2.53]]}], "infrared_active_frequencies_cm-1": [47, 67, 71, 81, 85, 90, 94, 99, 104, 109, 110, 120, 123, 124, 135, 145, 159, 173, 179, 181, 182, 190, 215, 222, 272, 284, 299, 307, 311, 323, 327, 341, 346, 350, 363, 379, 385, 397, 426, 447, 458, 471], "permittivity_that_each_adds": [1.35, 0.83, 0.84, 0.08, 0.49, 0.08, 0.03, 0.04, 0.08, 0.2, 0.1, 0.66, 0.2, 0.21, 0.06, 0.11, 0.23, 0.24, 0.04, 0.04, 0.02, 0.13, 0.11, 0.13, 1.64, 1.74, 0.4, 0.13, 0.09, 0.78, 0.47, 0.01, 0.04, 0.04, 0.02, 0.0, 0.03, 0.07, 0.0, 0.02, 0.02, 0.18], "other_optical_frequencies_cm-1": [], "highest_polar_longitudinal_frequency_cm-1": 517}, "structure": {"cell": {"a": 4.19, "b": 8.306, "c": 9.572, "alpha": 100.17, "beta": 104.66, "gamma": 92.24}, "sites": [["La", "1a", 0, 0, 0], ["La", "1a", 0.0089, 0.4961, 0.9889], ["La", "1a", 0.3453, 0.1878, 0.7309], ["La", "1a", 0.3503, 0.6951, 0.7333], ["As", "1a", 0.6344, 0.9479, 0.3474], ["As", "1a", 0.9014, 0.3907, 0.369], ["O", "1a", 0.4285, 0.4695, 0.8575], ["O", "1a", 0.4327, 0.9724, 0.8719], ["O", "1a", 0.926, 0.2172, 0.8624], ["O", "1a", 0.9342, 0.7253, 0.8667], ["S", "1a", 0.086, 0.1383, 0.3808], ["S", "1a", 0.5248, 0.2996, 0.1539], ["S", "1a", 0.7236, 0.7532, 0.1745], ["S", "1a", 0.7192, 0.423, 0.5729], ["S", "1a", 0.781, 0.8895, 0.5735]], "relaxed_in": "r²SCAN", "starting_structure": "a calculated one from the Materials Project"}, "ground_state": {"method": "r²SCAN", "program": "dft", "energy_above_hull_meV_per_atom": 47, "magnetic_order": "none"}, "notes_on_the_results": {"notes": ["The k-mesh may be coarse for the vibrations. It wasn't refined further, since a small error in their forces would change the static permittivity by under 4%.", "Of the 12.0 that the ions add to the mean permittivity, 1.74 comes from the vibration at 284 cm⁻¹ (kinetic energy 91% O), 1.64 from that at 272 cm⁻¹ (91% O) and 1.35 from that at 47 cm⁻¹ (78% S and 14% La). The polar vibrations' mean frequency, weighted by what each adds and taken over inverse squares, is 98 cm⁻¹.", "The lowest optical vibration's kinetic energy is 78% S and 14% La, and the highest one's 68% O and 21% S.", "The remaining notes are on the crystal's structure and ground state.", "The crystal's relaxation moved far from the starting structure."]}, "run_times": {"this_property": ["r²SCAN DFPT Γ-point phonons, permittivity and Born charges with their ground state (15 atoms, 56 k-points, further k-points of its own for the field's response): 7 s on one H100 GPU."]}}